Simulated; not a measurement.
{"formula": "AlCrSe3", "space_group": "Pnma", "property": "lattice thermal conductivity", "of": {"temperature_K": 300}, "method": {"name": "the phonons' Boltzmann equation with three-phonon, four-phonon and isotope scattering but none by spins, and wave-like tunnelling between branches, on forces from r²SCAN", "program": "The DFT code, phono3py 4.13 and FourPhonon 1.3, with our own scripts for the force constants", "known_error": "In our test of r²SCAN near 300 K on 44 crystals that are bonded in three dimensions, it lay typically 13% above single crystals' measured values and 50% above polycrystals', and one in ten was off by a factor of 2. None of those was a metal or a magnet, or held hydrogen."}, "notes": ["The conductivity is a mean over directions, for the perfect lattice as it is at 0 K, whether or not that survives to this temperature.", "The force constants were fitted to the forces in 70 randomly displaced supercells, with Born charges found by perturbation theory with PBEsol+U, on the crystal as relaxed in that, with a U of 2.8 eV on Cr.", "The forces are those of the ferromagnetic state that was calculated, at 0 K. Heat that the spins carry is left out, and so is their scattering of phonons. That scattering would lower the lattice's part, above all where the spins are disordered. In our test at 300 K, MnF₂, MnO and MnTe, and NiO and Fe₂O₃ with a U, came out at 0.7 to 1.4 times their measured conductivities, but Cr₂O₃ at 3.4 times.", "The strongest bonds set the cubic forces' share, which says little of a loosely held atom.", "The carriers' medians are weighted by the heat that each mode carries, and that of the free path needn't be the product of the other two. These medians follow whichever modes still carry the heat, so more scattering can raise them.", "The carriers' speed along a direction is only its part that way, and the figures that name no direction are of the mean.", "Branches are counted from the lowest at each wavevector.", "The phonons' mesh has 325 wavevectors, and a listed mode's share of the heat is that of all its equivalent wavevectors together. The modes nearest Γ also stand for the longer waves that the mesh misses, so their shares, and those of the lowest frequencies, depend on the mesh.", "Tunnelling between branches is in the conductivity, and is left out of the shares of the heat and of the medians.", "The grains' walls are taken to scatter every phonon. The values by axis within one grain include tunnelling.", "The crystal is taken as perfectly ordered, and any mixing of its elements on one kind of site, as in a solid solution, would usually lower the conductivity, and greatly if their masses differ widely.", "An element's sites are numbered in the order in which the structure lists them.", "The heat capacity and the diffusivity too are the vibrations' alone.", "Wavevectors q are in the reciprocal axes of the conventional cell.", "The remaining notes are on the crystal's structure and ground state.", "r²SCAN can choose the wrong magnetic order, or give one to a crystal that really has none."], "caution": "The crystal's structure or ground state is in some doubt; see the notes after the results.", "values": {"conductivity_W_per_m_K": 12, "conductivity_by_axis_W_per_m_K": {"a": 6.4, "b": 24, "c": 6.6}, "isotopically_pure_conductivity_W_per_m_K": 13, "conductivity_in_100_nm_grains_W_per_m_K": 6.0, "conductivity_by_axis_within_one_100_nm_grain_W_per_m_K": {"a": 2.2, "b": 13, "c": 2.4}, "frequency_below_which_heat_is_carried_in_100_nm_grains_cm-1": {"50%": 68, "90%": 119}, "percent_of_heat_by_the_lowest_three_branches_in_100_nm_grains": 38, "lattice_thermal_diffusivity_mm2_per_s": 7.8, "isochoric_heat_capacity_MJ_per_m3_K": 1.58, "heat_carriers": {"median_free_path_nm": 100, "median_speed_km_per_s": 2.1, "median_lifetime_ps": 47, "percent_of_heat_capacity_that_carries_half_the_heat": 1.9}, "heat_carriers_along_the_best_direction": {"median_speed_km_per_s": 1.9, "median_lifetime_ps": 30, "percent_of_heat_capacity_that_carries_half_the_heat": 2.6}, "heat_carriers_along_the_worst_direction": {"median_speed_km_per_s": 1.7, "median_lifetime_ps": 99, "percent_of_heat_capacity_that_carries_half_the_heat": 0.22}, "frequency_below_which_heat_is_carried_cm-1": {"50%": 45, "90%": 95}, "percent_of_heat_by_frequency_cm-1": {"0 to 20": 15, "20 to 40": 27, "40 to 60": 19, "60 to 80": 19, "80 to 100": 11, "100 to 120": 4, "120 to 140": 3, "over 140": 2}, "percent_of_heat_by_branch": {"1": 23, "2": 20, "3": 11, "4": 11, "5": 7, "6": 4, "7 to 60": 24}, "modes_that_carry_the_most_heat": [{"branch": 1, "at": "q = (0, 1/13, 0)", "equivalent_wavevectors": 2, "frequency_cm-1": 15, "speed_km_per_s": 2.2, "lifetime_ps": 460, "percent_of_heat": 2.2}, {"branch": 1, "at": "q = (0, 0, 1/5)", "equivalent_wavevectors": 2, "frequency_cm-1": 11, "speed_km_per_s": 2.0, "lifetime_ps": 780, "percent_of_heat": 2.2}, {"branch": 2, "at": "q = (1/5, 1/13, 1/5)", "equivalent_wavevectors": 8, "frequency_cm-1": 29, "speed_km_per_s": 2.5, "lifetime_ps": 120, "percent_of_heat": 2.0}, {"branch": 2, "at": "q = (1/5, 0, 0)", "equivalent_wavevectors": 2, "frequency_cm-1": 17, "speed_km_per_s": 2.5, "lifetime_ps": 330, "percent_of_heat": 1.9}, {"branch": 2, "at": "q = (0, 0, 1/5)", "equivalent_wavevectors": 2, "frequency_cm-1": 13, "speed_km_per_s": 2.4, "lifetime_ps": 420, "percent_of_heat": 1.7}, {"branch": 3, "at": "q = (1/5, 0, 0)", "equivalent_wavevectors": 2, "frequency_cm-1": 21, "speed_km_per_s": 3.1, "lifetime_ps": 190, "percent_of_heat": 1.7}, {"branch": 4, "at": "q = (1/5, 1/13, 1/5)", "equivalent_wavevectors": 8, "frequency_cm-1": 42, "speed_km_per_s": 2.9, "lifetime_ps": 66, "percent_of_heat": 1.5}, {"branch": 1, "at": "q = (1/5, 1/13, 0)", "equivalent_wavevectors": 4, "frequency_cm-1": 22, "speed_km_per_s": 2.3, "lifetime_ps": 190, "percent_of_heat": 1.5}], "heat_capacity_weighted_anharmonic_linewidth_percent_of_frequency": 0.61, "cubic_forces_at_classical_thermal_displacements_percent_of_harmonic": 16, "four_phonon_percent_of_heat_carrying_phonons_scattering": 5, "tunnelling_percent_of_conductivity": 1}, "structure": {"cell": {"a": 10.248, "b": 3.756, "c": 12.445}, "sites": [["Al", "4c", 0.2324, 0.25, 0.2072], ["Cr", "4c", 0.4038, 0.25, 0.8897], ["Se", "4c", 0.2656, 0.25, 0.3947], ["Se", "4c", 0.4077, 0.25, 0.6802], ["Se", "4c", 0.4252, 0.25, 0.0961]], "relaxed_in": "r²SCAN", "starting_structure": "a guess, made by putting other elements into another crystal's structure, and relaxing or resizing it with learned potentials"}, "ground_state": {"method": "r²SCAN", "program": "dft", "energy_above_hull_meV_per_atom": 0, "magnetic_order": "ferromagnetic", "kind_of_order_is_decided_in_this_method": false}, "notes_on_the_results": {"notes": ["The conductivity would be 6% higher without four-phonon scattering, and 6% lower in the relaxation-time approximation.", "Our own correction for the longest sound waves, which phono3py's mesh samples poorly, gives 11% of the conductivity.", "By the fitted force constants, the lowest optical mode at Γ is 31 cm⁻¹, with 77% of its kinetic energy on Se (36% on Se2 and 29% on Se1) and 14% on Al; and the lowest mode of the waves that double the cell, at q = (0, 0, 1/2), is 27 cm⁻¹, moving the atoms mostly along b, with 75% of its kinetic energy on Se (27% on Se1 and 24% on Se2) and 17% on Cr. Under 40 cm⁻¹ the fit can be off by tens of cm⁻¹, and can hide a weak instability. A mode can be low because its atoms are heavy, so these shares needn't show which atom is held most loosely.", "A separate calculation of its harmonic spectrum, by frozen waves, found no imaginary mode at its own wavevectors.", "The remaining notes are on the crystal's structure and ground state.", "The magnetic order is undecided, since the lowest states are too close to rank with confidence.", "Without a U, the gap in r²SCAN of a compound with moments on an open d shell can be several times too narrow."]}, "run_times": {"this_property": ["Drawing of randomly displaced supercells: 1 s on 4 vCPUs (AMD EPYC).", "r²SCAN single point, 74 runs (spin-polarised): from 40 s (60 atoms, 2×2×2 k-mesh) to 1.9 min (100 atoms, 2×2×2 k-mesh) on 16 vCPUs, summing to 85 min.", "PBEsol+U single point (20 atoms, 20 k-points, spin-polarised): 21 s on 4 vCPUs (AMD EPYC).", "PBEsol+U single point, 2 runs (20 atoms, spin-polarised): 14 s (84 k-points) and 19 s (96 k-points) on 16 vCPUs (AMD EPYC).", "PBEsol+U relaxation (20 atoms, 48 k-points, spin-polarised, 5 steps): 24 s on 16 vCPUs (AMD EPYC).", "PBEsol+U single point with band energies, 2 runs (20 atoms, 84 k-points, spin-polarised): 18 s (bands at 4 k-points) and 36 s (bands at 75 k-points) on 16 vCPUs (AMD EPYC).", "PBEsol+U DFPT permittivity and Born charges with their ground state (20 atoms, 60 k-points, further k-points of its own for the field's response, spin-polarised): 3.7 min on 16 vCPUs (AMD EPYC).", "phono3py and FourPhonon, phonon Boltzmann transport with three-phonon scattering and randomly sampled four-phonon processes, after a fit of force constants to given forces (20 atoms, 325 three-phonon q-points): 3.1 min on 16 vCPUs (Intel Xeon).", "Together these used 25 vCPU-hours."]}}